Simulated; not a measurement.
{"formula": "Mg5Pd2", "space_group": "P6_3/mmc", "property": "dilute substitutional solute", "of": {"solute": "Ge"}, "method": {"name": "r²SCAN supercell, relaxed in a fixed cell and corrected for its strain", "program": "dft", "known_error": "In pure non-magnetic metals, plain r²SCAN missed 22 measured heats of solution by 0.13 eV on average and up to 0.5, 32 changes of volume by 0.6 Å³ and up to 3.8, with transition metals' the worst, and 18 bindings with a vacancy by 0.07 eV and up to 0.2, and all three heats at saturation were 0.3 to 0.7 eV too high; no compound was checked."}, "notes": ["One atom of Ge took the place of one of Pd or Mg in a supercell of 84 atoms that repeats every 11.9 Å, and the atoms were relaxed in the fixed cell. Each of five unlike sites was calculated.", "An element's sites are numbered in the order in which the structure lists them."], "caution": "The crystal's structure or ground state is in some doubt; see the notes after the results.", "structure": {"cell": {"a": 8.667, "c": 8.125}, "sites": [["Mg", "2a", 0, 0, 0], ["Mg", "6h", 0.5403, 0.0806, 0.25], ["Mg", "12k", 0.1931, 0.3862, 0.0627], ["Pd", "2c", "1/3", "2/3", 0.25], ["Pd", "6h", 0.8772, 0.7544, 0.25]], "relaxed_in": "r²SCAN", "starting_structure": "a measured one from the Crystallography Open Database"}, "values": {"replaces": "Pd", "site": ["Pd", "2c", "1/3", "2/3", 0.25], "heat_of_solution_from_its_element_eV": -0.83, "chemical_potential_of_the_replaced_atom_for_that_heat_from_its_element_eV": -1.46, "heat_of_solution_at_saturation_eV": 0.08, "change_of_volume_Å3_per_solute_atom": 4.2}, "ground_state": {"method": "r²SCAN", "program": "dft", "energy_above_hull_meV_per_atom": 0, "magnetic_order": "none"}, "notes_on_the_results": {"notes": ["Its heat of solution on Pd1 is −0.83 eV, counted from Ge (space group Fd-3m), so dissolving it gives off heat. That is for the growth of the host that favours the solute most, with a chemical potential, counted from the element at 0 K, of −1.46 eV for Pd, in equilibrium with solid Mg₂₆Pd₇ (structure by analogy). The heat would be −0.47 eV on Pd2, −0.41 eV on Mg1, −0.14 eV on Mg3 and 0.10 eV on Mg2, in the growth that favours each. So those differences needn't be site preferences. The Ge prefers the site of Pd1 to that of Mg1 by 0.45 eV where the host is grown poorest in Pd, and the site of Pd1 to that of Mg1 by 0.33 eV where it is poorest in Mg. At saturation the heat on Pd1 is 0.08 eV, with chemical potentials, counted from the elements at 0 K, of −0.91 eV for Ge and −1.46 eV for Pd, in equilibrium with solid Mg₂₆Pd₇ (structure by analogy) and solid Mg₂Ge from the Materials Project. That heat depends on how stable solid Mg₂₆Pd₇ really is, for which only a predicted structure was used. The higher the heat at saturation, the less dissolves.", "With the Ge on Pd1, relaxing moves the nearest atoms: 9 Mg by 0.04 Å outwards. The Ge stays on the site, and as nearest neighbours has 9 Mg at 2.65 to 3.14 Å. By the cell's stress and the host's bulk modulus, each atom of Ge would swell the crystal by 4.2 Å³, or 22% of a mean atom's volume. This state has no moments, and no run started with one on the solute.", "On Pd2 the Ge would change the volume by +4.2 Å³, and has 10 Mg at 2.76 to 3.04 Å and 2 Pd at 3.06 Å. On Mg1 it would change the volume by −7.1 Å³, and has 6 Pd at 2.68 Å and 6 Mg at 2.90 Å. On Mg3 it would change the volume by −5.9 Å³, and has 4 Pd at 2.48 to 2.79 Å and 4 Mg at 2.77 to 3.01 Å. On Mg2 it would change the volume by −6.4 Å³, and has 3 Pd at 2.65 to 3.00 Å and 10 Mg at 2.98 to 3.41 Å.", "No site between the atoms was calculated. Each cell was relaxed again after the Ge had been pushed 0.3 Å off its place, so that no symmetry could hold it. That gained no more than 0.02 eV. A lower form may still have been missed. Zero-point motion and the entropy of vibrations are left out.", "The remaining notes are on the crystal's structure and ground state.", "Learned potentials relaxed some other structures of this formula and put them higher, and DFT didn't calculate them, so one may still be lower."]}, "run_times": {"this_property": ["Choice of a supercell: 1 s on 16 vCPUs (Intel Xeon).", "r²SCAN single point, 13 runs: from 17 s (28 atoms, 324 k-points) to 6.4 min (84 atoms, 108 k-points) on 16 vCPUs, summing to 33 min.", "r²SCAN relaxation in a fixed cell, 15 runs (84 atoms, 3×3×3 k-mesh): from 43 s (4 steps) to 2.7 min (6 steps) on 16 vCPUs (AMD EPYC), summing to 25 min.", "Together these used 16 vCPU-hours.", "Its runs, timed or not, include those on the perfect crystal, but not any shared ones behind its elements' energies and its competing phases."]}}